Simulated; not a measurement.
{"formula": "Sc3Se3S", "space_group": "I4_132", "property": "electric field gradients and quadrupole couplings", "method": {"name": "r²SCAN", "program": "dft", "known_error": "In our tests on 74 crystals, 83 quadrupole couplings of various elements lay typically 10% from the measured ones, and within 25% four times in five, though small ones can be far off."}, "notes": ["The gradients are for atoms at rest. Vzz is the tensor's principal value of largest size. A coupling is the size of eQVzz/h, for the isotope's tabulated quadrupole moment Q (Stone, IAEA, INDC(NDS)-0833, 2021)."], "caution": "Some of these results are doubtful; see the notes after them.", "values": {"sites": {"Sc": {"Vzz_1e21_V_per_m2": -2.95, "asymmetry": 0.09, "Vzz_axis": "along ⟨100⟩ (towards a neighbouring Se)", "isotope": "45Sc", "quadrupole_coupling_size_MHz": 15.7, "highest_NQR_line_MHz": 3.36}, "Se": {"Vzz_1e21_V_per_m2": 3.11, "asymmetry": 0.57}, "S": {"Vzz_1e21_V_per_m2": -0.17, "asymmetry": 0.0, "isotope": "33S", "quadrupole_coupling_size_MHz": 0.289, "highest_NQR_line_MHz": 0.145}}}, "structure": {"cell": {"a": 10.724}, "sites": [["Sc", "24g", 0.125, 0.1259, 0.3759], ["Se", "24h", 0.125, 0.3744, 0.8756], ["S", "8a", 0.125, 0.125, 0.125]], "relaxed_in": "r²SCAN", "starting_structure": "a calculated one from the Alexandria database"}, "ground_state": {"method": "r²SCAN", "program": "dft", "energy_above_hull_meV_per_atom": 28, "magnetic_order": "none"}, "notes_on_the_results": {"notes": ["Among the atoms of Sc, Vzz lies along 12 different directions.", "At Se and S, a coarser mesh of k-points may change the gradient by up to a quarter, or by 0.04 × 10²¹ V/m² where it is small.", "The remaining notes are on the crystal's structure and ground state.", "The ground state's Fermi level lies about 0.9 eV above a gap of about 0.8 eV, with 4 electrons between them for every 28 atoms."]}, "run_times": {"this_property": ["r²SCAN single point with electric field gradients (28 atoms, 6×6×6 k-mesh): 32 s on 16 vCPUs (AMD EPYC).", "r²SCAN single point with electric field gradients (28 atoms, 5×5×5 k-mesh): 47 s on 4 vCPUs (AMD EPYC).", "Together these used 12 vCPU-minutes."]}}